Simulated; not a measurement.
{"formula": "NaTlSr2Cl6", "space_group": "R3", "property": "electric field gradients and quadrupole couplings", "method": {"name": "r²SCAN+rVV10", "program": "dft", "known_error": "In our tests on 74 crystals, 83 quadrupole couplings of various elements lay typically 10% from the measured ones, and within 25% four times in five, though small ones can be far off."}, "notes": ["The gradients are for atoms at rest. Vzz is the tensor's principal value of largest size. A coupling is the size of eQVzz/h, for the isotope's tabulated quadrupole moment Q (Stone, IAEA, INDC(NDS)-0833, 2021). A site's number counts its element's sites in the structure's order.", "Spin–orbit coupling is left out, which can move the gradients at and beside Tl. In our tests it moved some heavy elements' by next to nothing, and Bi's in Bi₂Se₃ by over half.", "We haven't compared a gradient at Tl with measurement, so the known error doesn't cover it.", "The remaining notes are on the crystal's structure and ground state.", "Without spin–orbit coupling, the gap in r²SCAN+rVV10 of a halide of Tl or Pb is typically about 10% too narrow.", "With spin–orbit coupling a gap in r²SCAN+rVV10 is usually too narrow, so it needn't be nearer the real one than the gap without."], "caution": "Some of these results are doubtful; see the notes after them.", "values": {"sites": {"Na": {"Vzz_1e21_V_per_m2": 0.121, "asymmetry": 0.0, "isotope": "23Na", "quadrupole_coupling_size_MHz": 0.305, "highest_NQR_line_MHz": 0.153}, "Tl": {"Vzz_1e21_V_per_m2": 6.65, "asymmetry": 0.0}, "Sr1": {"Vzz_1e21_V_per_m2": 0.64, "asymmetry": 0.0, "isotope": "87Sr", "quadrupole_coupling_size_MHz": 4.74, "highest_NQR_line_MHz": 0.789}, "Sr2": {"Vzz_1e21_V_per_m2": 1.36, "asymmetry": 0.0, "isotope": "87Sr", "quadrupole_coupling_size_MHz": 9.99, "highest_NQR_line_MHz": 1.67}, "Cl1": {"Vzz_1e21_V_per_m2": -1.9, "asymmetry": 0.38, "Vzz_axis": "at 81° to its shortest bond (to Na)", "isotope": "35Cl", "quadrupole_coupling_size_MHz": 3.76, "highest_NQR_line_MHz": 1.92}, "Cl2": {"Vzz_1e21_V_per_m2": -1.97, "asymmetry": 0.96, "Vzz_axis": "at 75° to its shortest bond (to Sr)", "isotope": "35Cl", "quadrupole_coupling_size_MHz": 3.89, "highest_NQR_line_MHz": 2.22}}}, "structure": {"cell": {"a": 7.432, "c": 19.345}, "sites": [["Na", "3a", 0, 0, 0], ["Tl", "3a", 0, 0, 0.4827], ["Sr", "3a", 0, 0, 0.2039], ["Sr", "3a", 0, 0, 0.6941], ["Cl", "9b", 0.0193, 0.3544, 0.2707], ["Cl", "9b", 0.0753, 0.7126, 0.7676]], "relaxed_in": "r²SCAN+rVV10", "starting_structure": "a calculated one from the Alexandria database"}, "ground_state": {"method": "r²SCAN+rVV10", "program": "dft", "energy_above_hull_meV_per_atom": 78, "magnetic_order": "none"}, "notes_on_the_results": {"notes": ["By Löwdin's projections, Cl1's p orbital along the axis of Vzz holds 1.87 electrons, and the two across it 1.84 each on average; Cl2's p orbital along the axis of Vzz holds 1.88 electrons, and the two across it 1.82 each on average. These counts move charge from anions to cations, so they compare only between sites with like neighbours, and to about 0.03 electron. In our tests an imbalance of under 0.2 electron followed the gradient poorly.", "Where the asymmetry is near 1, Vzz's sign and axis say little."]}, "run_times": {"this_property": ["r²SCAN+rVV10 single point with electric field gradients (10 atoms, 5×5×5 k-mesh): 27 s on 4 vCPUs (Intel Xeon).", "r²SCAN+rVV10 single point (10 atoms, 5×5×5 k-mesh): 34 s on 4 vCPUs (Intel Xeon).", "Together these used 4.1 vCPU-minutes."]}}